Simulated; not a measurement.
{"formula": "C11H9N3O2", "space_group": "P2_1", "property": "effective masses", "method": {"name": "r²SCAN+rVV10 without spin–orbit coupling or phonons, as the bare bands' conductivity masses, averaged over each edge's carriers at 300 K", "program": "The DFT code and BoltzTraP2 26.3.1"}, "notes": ["A carrier's mass is the harmonic mean over directions.", "The distance to the next band is the least at one k-point, among the states within 0.1 eV of the edge.", "A density-of-states mass gives the effective density of states at 300 K, and can lie under the conductivity mass where a band isn't parabolic.", "Values are capped at 50 mₑ. A heavier mass is only rough, and the interpolation's noise can make it far too light.", "Coordinates of k are in the reciprocal axes of the conventional cell."], "caution": "The crystal's structure or ground state is in some doubt; see the notes after the results.", "structure": {"cell": {"a": 6.341, "b": 3.744, "c": 19.506, "beta": 93.17}, "sites": [["C", "2a", 0.005, 0, 0.2404], ["C", "2a", 0.0623, 0.9171, 0.1166], ["C", "2a", 0.0876, 0.1569, 0.3062], ["C", "2a", 0.1346, 0.0448, 0.1812], ["C", "2a", 0.1887, 0.943, 0.0612], ["C", "2a", 0.2893, 0.3316, 0.3102], ["C", "2a", 0.3096, 0.505, 0.5748], ["C", "2a", 0.3359, 0.2061, 0.1897], ["C", "2a", 0.3902, 0.0935, 0.0702], ["C", "2a", 0.4083, 0.3504, 0.2551], ["C", "2a", 0.4629, 0.2243, 0.1334], ["H", "2a", 0.093, 0.2953, 0.8885], ["H", "2a", 0.0828, 0.8151, 0.5284], ["H", "2a", 0.1331, 0.8417, 0.0113], ["H", "2a", 0.2651, 0.3819, 0.6785], ["H", "2a", 0.3088, 0.7418, 0.4826], ["H", "2a", 0.3418, 0.4468, 0.3591], ["H", "2a", 0.3816, 0.8445, 0.8595], ["H", "2a", 0.4907, 0.1074, 0.0271], ["H", "2a", 0.4391, 0.9807, 0.742], ["O", "2a", 0.1654, 0.3347, 0.7641], ["O", "2a", 0.483, 0.3583, 0.5761], ["N", "2a", 0.0128, 0.6525, 0.6365], ["N", "2a", 0.1983, 0.4969, 0.6348], ["N", "2a", 0.2123, 0.6661, 0.5202]], "relaxed_in": "r²SCAN+rVV10", "starting_structure": "a measured one from the Crystallography Open Database"}, "values": {"electron_mass_mₑ": 17, "electron_masses_by_direction_mₑ": {"along a": 6.2, "along b": "over 50", "normal to the ab plane": "over 50"}, "electron_density_of_states_mass_mₑ": 15, "effective_density_of_conduction_states_at_300_K_per_cm3": 1.5e+21, "conduction_bottom_at": "zone-boundary point k = (0.5, 0.5, 0)", "distance_to_the_next_conduction_band_eV": 0.0, "hole_mass_mₑ": 4.8, "hole_masses_by_direction_mₑ": {"along a": 2.0, "along b": 7.8, "normal to the ab plane": "over 50"}, "hole_density_of_states_mass_mₑ": 6.9, "effective_density_of_valence_states_at_300_K_per_cm3": 4.6e+20, "valence_top_at": "zone-boundary point k = (0, 0.5, 0.5)", "distance_to_the_next_valence_band_eV": 0.0}, "ground_state": {"method": "r²SCAN+rVV10", "program": "dft", "energy_above_hull_meV_per_atom": 230, "magnetic_order": "none"}, "notes_on_the_results": {"notes": ["Electrons, whose edge lies at the zone-boundary point k = (0.5, 0.5, 0): 6.19 mₑ along a, 85 along b and 280 normal to the ab plane, with a harmonic mean of 17.0. Their density-of-states mass, with all bands and valleys, is 15.2 mₑ. Two bands meet at the edge, to within 5 meV.", "Holes, whose edge lies at the zone-boundary point k = (0, 0.5, 0.5): 2.02 mₑ along a, 7.85 along b and 25000 normal to the ab plane, with a harmonic mean of 4.82. Their density-of-states mass, with all bands and valleys, is 6.91 mₑ. Two bands meet at the edge, to within 5 meV.", "The remaining notes are on the crystal's structure and ground state.", "Its volume ends 6% smaller than in the measured structure from which it began. The calculation leaves out thermal and zero-point expansion.", "In our tests on crystals of molecules, so narrow a gap in r²SCAN+rVV10 was typically 25 to 40% narrower than HSE06's, which may itself be too narrow."], "on_the_method": {"known_error": "We have no test on crystals of molecules or on bands as narrow as its electrons' and holes', whose masses depend strongly on the functional, and whose real carriers often hop as small polarons."}}, "run_times": {"this_property": ["r²SCAN+rVV10 single point with band energies, 6 runs (50 atoms, 18 k-points): from 8 s (bands at 1 k-point) to 3.5 min (bands at 320 k-points) on 16 vCPUs, summing to 6.4 min.", "BoltzTraP2, band interpolation and Boltzmann transport (50 atoms, 4 bands, 188 irreducible k-points): 3 s on 4 vCPUs (AMD EPYC).", "Together these used 1.7 vCPU-hours."]}}